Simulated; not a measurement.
{"formula": "Ba3P3O10Cl", "space_group": "Pca2_1", "property": "relaxed structure and ground state", "method": {"name": "AM05", "program": "VASP 6.6.1", "in_general": "The crystal is relaxed with density functional theory in VASP, a plane-wave PAW code, using AM05, a GGA functional, with spin. DFT starts from a learned potential's guess (PET-MAD or PET-OMat) where that lies near the starting structure, and from the starting structure too where the guess goes far. A few collinear magnetic orders are tried wherever a moment survives, and the relaxation keeps the starting symmetry unless such an order lowers it. All this is at 0 K, for perfectly ordered crystals, without zero-point energy, spin–orbit coupling, a Hubbard U or long-range dispersion forces. VASP gives the energies, forces and stresses, and our own optimiser moves the atoms and the cell, with the stress corrected for the finite cutoff."}, "structure": {"cell": {"a": 14.313, "b": 5.597, "c": 14.256}, "sites": [["Ba", "4a", 0.0581, 0.008, 0], ["Ba", "4a", 0.1847, 0.4978, 0.4278], ["Ba", "4a", 0.2037, 1.0006, 0.714], ["P", "4a", 0.0344, 0.5015, 0.6542], ["P", "4a", 0.083, 0.5122, 0.8614], ["P", "4a", 0.1769, 0.4889, 0.1329], ["O", "4a", 0.0072, 0.5185, 0.9361], ["O", "4a", 0.0248, 0.5388, 0.7642], ["O", "4a", 0.0495, 0.2415, 0.6317], ["O", "4a", 0.0667, 0.405, 0.1246], ["O", "4a", 0.1012, 0.6796, 0.6119], ["O", "4a", 0.1368, 0.2767, 0.8592], ["O", "4a", 0.1478, 0.7295, 0.8665], ["O", "4a", 0.1834, 0.7388, 0.091], ["O", "4a", 0.2069, 0.4755, 0.2347], ["O", "4a", 0.2211, 0.2928, 0.0725], ["Cl", "4a", 0.1244, 0.9948, 0.3676]], "relaxed_in": "AM05", "starting_structure": "a measured one from the Crystallography Open Database", "before_relaxation": {"space_group": "Pca2_1", "cell": {"a": 14.277, "b": 5.597, "c": 14.159}, "sites": [["Ba", "4a", 0.0577, 0.0127, 0], ["Ba", "4a", 0.1829, 0.4991, 0.4269], ["Ba", "4a", 0.2027, 0.9973, 0.7132], ["P", "4a", 0.0349, 0.5034, 0.6515], ["P", "4a", 0.0852, 0.5137, 0.8594], ["P", "4a", 0.1774, 0.4913, 0.1316], ["O", "4a", 0.0082, 0.5182, 0.9326], ["O", "4a", 0.0298, 0.5447, 0.7604], ["O", "4a", 0.0508, 0.2467, 0.6299], ["O", "4a", 0.0676, 0.4099, 0.1254], ["O", "4a", 0.098, 0.6797, 0.605], ["O", "4a", 0.1385, 0.2804, 0.8571], ["O", "4a", 0.1481, 0.7301, 0.8671], ["O", "4a", 0.1841, 0.7352, 0.0879], ["O", "4a", 0.208, 0.4827, 0.2329], ["O", "4a", 0.2205, 0.2921, 0.0728], ["Cl", "4a", 0.1205, 0.9963, 0.3612]]}}, "values": {"volume_Å3_per_atom": 16.79, "density_g_per_cm3": 4.07, "band_gap_eV": 5.47, "least_direct_gap_eV": 5.47, "magnetic_order": "none"}, "measured": ["Measured at an unlisted temperature: a = 14.277 Å, b = 5.597 Å and c = 14.159 Å (Yu et al., Journal of the American Chemical Society, 2013; COD 4120694). The relaxed volume is 0.9% larger. In the measured cell, the relaxed fractional coordinates put every atom within 0.09 Å of its measured place."], "notes_on_the_results": {"notes": ["Relaxed Ba₃P₃O₁₀Cl: space group Pca2_1, 68 atoms in the primitive cell, 16.79 Å³ per atom, 4.07 g/cm³", "Neighbours: Ba1 has 9 O at 2.68 to 3.29 Å and 1 Cl at 3.22 Å [1 more O at 3.82 Å]. Ba2 has 7 O at 2.72 to 3.29 Å and 2 Cl at 3.04 and 3.07 Å [2 more O at 3.78 to 3.80 Å]. Ba3 has 8 O at 2.74 to 3.22 Å and 1 Cl at 3.29 Å [1 more O at 3.71 Å]. P1, P2 and P3 have 4 O at 1.51 to 1.65 Å. O1, O5, O6, O9 and O10 have 1 P at 1.51 to 1.53 Å and 3 Ba at 2.72 to 3.29 Å. O2 has 2 P at 1.59 and 1.62 Å (142° apart). O3 has 1 P at 1.51 Å and 2 Ba at 2.80 and 2.84 Å. O4 has 2 P at 1.60 and 1.65 Å (139° apart) and 1 Ba at 2.85 Å. O7 has 1 P at 1.53 Å and 3 Ba (1 at 2.77, 1 at 2.78 and 1 at 2.86 Å). O8 has 1 P at 1.52 Å and 3 Ba (1 at 2.68, 1 at 2.80 and 1 at 3.29 Å). Cl has 4 Ba at 3.04 to 3.29 Å. The shortest Ba–P distance is 3.42 Å.", "Elemental O couldn't be calculated in AM05, so there is no formation energy.", "Elemental Cl couldn't be calculated in AM05, so there is no formation energy.", "Magnetism: no moments survive from a start with parallel spins.", "Band gap (AM05): 5.47 eV, direct, at Γ."]}, "run_times": {"this_calculation": ["The learned potential PET-MAD, first guess at the structure, which DFT may not use (68 atoms): 23 s on 4 vCPUs (Intel Xeon).", "VASP, AM05 single point, 2 runs (68 atoms): 16 min (24 k-points) and 2.2 h (4 k-points, spin-polarised, light settings) on 32 vCPUs (AMD EPYC).", "The learned potential PET-OMat, finite-difference Hessian to precondition DFT's relaxation (68 atoms): 26 s on 4 vCPUs (AMD EPYC).", "VASP, AM05 relaxation (68 atoms, 4 k-points, 5 steps): 71 min on 32 vCPUs (AMD EPYC).", "VASP, AM05 single point with band energies (68 atoms, 8 k-points, bands at 41 k-points): 39 min on 32 vCPUs (AMD EPYC).", "Together these used 138 vCPU-hours."]}}